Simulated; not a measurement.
{"formula": "Ti3Cu3O", "space_group": "Fd-3m", "property": "vacancy", "of": {"defect": "Cu vacancy", "site": ["Cu", "16c", 0, 0, 0], "charge": 0}, "method": {"name": "r²SCAN supercell, relaxed in a fixed cell", "program": "dft", "known_error": "In 25 pure metals the vacancy's energy was 0.3 eV from the measured one on average and up to 1.1 eV off; no alloy or metallic compound was checked, and of magnetic compounds only two oxides, whose O vacancies were 0.3 and 0.9 eV too high."}, "notes": ["It is in a ferromagnetic supercell of 112 atoms that repeats every 11.2 Å.", "In the compound the chemical potential of Cu is at most its element's, and wherever it is lower, the vacancy costs less by as much.", "An element's sites are numbered in the order in which the structure lists them.", "The remaining notes are on the crystal's structure and ground state.", "r²SCAN binds monovalent Cu in oxides too weakly against divalent Cu and the metal, by about 0.1 eV for each Cu atom in our test against measurement. So it makes Cu₂O unstable against CuO and Cu, though the real one is stable."], "caution": "The crystal's structure or ground state is in some doubt; see the notes after the results.", "values": {"formation_energy_with_its_atom_put_in_its_element_eV": 1.49, "the_same_with_no_atom_moved_eV": 1.76, "element_as": "fcc Cu (space group Fm-3m)", "change_of_net_moment_muB": 0.1}, "structure": {"origin_choice": 2, "cell": {"a": 11.167}, "sites": [["Ti", "48f", 0.4389, 0.125, 0.125], ["Cu", "16c", 0, 0, 0], ["Cu", "32e", 0.2087, 0.2087, 0.2087], ["O", "16d", 0.5, 0.5, 0.5]], "relaxed_in": "r²SCAN", "starting_structure": "a measured one from the Crystallography Open Database"}, "ground_state": {"method": "r²SCAN", "program": "dft", "energy_above_hull_meV_per_atom": 5, "magnetic_order": "ferromagnetic"}, "notes_on_the_results": {"notes": ["Of the sites that DFT relaxed, the cheapest is Cu1.", "Relaxing moves the nearest atoms: 6 Cu by 0.14 Å inwards; 6 Ti by 0.08 Å outwards.", "A learned potential (PET-OMat) gave DFT its first guesses, and found no other low minimum by pushing the atoms around this vacancy. Also relaxed: Cu2, 0.19 eV higher (its largest move is Cu's 0.18 Å). That comparison is only on the relaxation's coarser k-points.", "The remaining notes are on the crystal's structure and ground state.", "DFT often gives a metal weak moments that the real one lacks, so this one's may not be real."]}, "run_times": {"this_property": ["Choice of a supercell: 1 s on 16 vCPUs (Intel Xeon).", "The learned potential PET-OMat, relaxations of a supercell with a vacancy (111 atoms, 2 defect positions): 73 s on 16 vCPUs (AMD EPYC).", "r²SCAN relaxation in a fixed cell, 3 runs (3×3×3 k-mesh, spin-polarised, 4 steps): from 3.0 min (112 atoms) to 6.3 min (111 atoms) on 16 vCPUs (AMD EPYC), summing to 14 min.", "r²SCAN single point, 5 runs (spin-polarised): from 22 s (28 atoms, 108 k-points) to 5.1 min (111 atoms, 108 k-points) on 16 vCPUs (AMD EPYC), summing to 13 min.", "Together these used 7.4 vCPU-hours.", "Its runs, timed or not, include those on the perfect crystal, but not any shared ones behind its element's energy."]}}